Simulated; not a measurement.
{"formula": "K3CeSb2O6", "space_group": "P-3m1", "property": "relaxed structure and formation energy", "method": {"name": "r²SCAN+U (U = 1 eV on Ce)", "program": "dft", "known_error": "On oxides and halides of Ce and uranium in our tests, it missed measured formation enthalpies by 0.04 eV per atom on average."}, "notes": ["A learned potential took the relaxation's first steps, and DFT finished it. No distortion of lower symmetry was looked for, except any that an order of spins or orbitals brings, so the crystal may be unstable against one.", "The values with spin–orbit coupling rest on a further run, with no atom moved and the spins started along c. All the others leave it out.", "The hull is built from a list of measured and predicted phases of these elements, in the same method. Most of those were relaxed by a learned potential and then loosely by DFT, which in a few left the potential's cell as it was.", "The energies of the metals with a U, and of O₂, F₂ and Cl₂, each have a shift that is fitted to measured formation enthalpies.", "A label such as K1 counts that element's sites, in the structure's order.", "The formation energy is relative to bcc K, Ce's fitted energy, rhombohedral Sb and O₂'s fitted energy.", "Our list of phases has no other structure of this formula, so none was compared.", "The electrons with a U may settle in several states, and this is the lowest that a search found in this cell. The moment on Ce is the spin alone, without the orbital moment, which opposes the spin and is usually larger.", "The formation energy isn't corrected for spin–orbit coupling.", "In our tests on UO₂, CeO₂ and CeF₃, the gap in r²SCAN+U was about 1 to 3 eV too narrow (against the measured gaps in Chen and Kaltsoyannis, J. Phys. Chem. C 126, 11426, 2022; Lukens et al., Chemical Science, 2023; and Itoh et al., Journal of Luminescence, 2009).", "r²SCAN+U can choose the wrong magnetic order, or give one to a crystal that really has none."], "caution": "Some of these results are doubtful; see the notes after them.", "structure": {"cell": {"a": 6.185, "c": 7.156}, "sites": [["K", "1a", 0, 0, 0], ["K", "2d", "1/3", "2/3", 0.359], ["Ce", "1b", 0, 0, 0.5], ["Sb", "2d", "1/3", "2/3", 0.8326], ["O", "6i", 0.1765, 0.8235, 0.6988]], "relaxed_in": "r²SCAN+U (U = 1 eV on Ce)", "before_relaxation": {"source": "a guess, made by putting other elements into another crystal's structure, and relaxing or resizing it with learned potentials", "space_group": "P-3m1", "cell": {"a": 6.16, "c": 7.194}, "sites": [["K", "1a", 0, 0, 0], ["K", "2d", "1/3", "2/3", 0.3587], ["Ce", "1b", 0, 0, 0.5], ["Sb", "2d", "1/3", "2/3", 0.8326], ["O", "6i", 0.1762, 0.8238, 0.6981]]}}, "values": {"formation_energy_eV_per_atom": -2.225, "energy_above_hull_meV_per_atom": 0, "band_gap_eV": 0.86, "gap_is_direct": true, "least_direct_gap_eV": 0.86, "density_g_per_cm3": 4.18, "volume_Å3_per_atom": 19.76, "magnetic_order": "ferromagnetic", "kind_of_order_is_decided_in_this_method": false, "net_moment_μB_per_formula_unit": 1.0, "band_gap_with_spin_orbit_eV": 0.82, "dimensions_of_bonding": 3, "is_polar": false, "nearest_neighbours_Å": {"Sb–O": 1.93, "Ce–O": 2.37, "K–O": 2.87}, "neighbours": {"K1": "6 O at 2.87 Å", "K2": "9 O (3 at 2.96 and 6 at 3.12 Å)", "Ce": "6 O at 2.37 Å [CeO₆ octahedron]", "Sb": "3 O at 1.93 Å [SbO₃ trigonal pyramid]", "O": "1 Sb at 1.93 Å, 1 Ce at 2.37 Å and 4 K (1 at 2.87, 1 at 2.96 and 2 at 3.12 Å)"}, "shortest_distances_of_other_pairs_Å": {"K–Sb": 3.39, "K–Ce": 3.58}, "lowest_mixture_of_other_formulas": [{"formula": "K4Sb2O5", "space_group": "Pnma", "share_of_atoms": 0.611, "formation_energy_eV_per_atom": -1.746, "structure_is_from": "the Materials Project"}, {"formula": "CeO2", "space_group": "Fm-3m", "share_of_atoms": 0.25, "formation_energy_eV_per_atom": -3.768, "structure_is_from": "the Materials Project"}, {"formula": "KSbO2", "space_group": "C2/c", "share_of_atoms": 0.111, "formation_energy_eV_per_atom": -1.728, "structure_is_from": "the Materials Project"}, {"formula": "Sb", "share_of_atoms": 0.028}], "energy_above_that_mixture_meV_per_atom": -24}, "notes_on_the_results": {"notes": ["The lowest orders that were compared lie within 1 meV per magnetic atom of each other, so in this method the crystal would order only below about 10 K, if at all, unless other pairs of spins couple more strongly.", "Through its 6 O, Ce shares corners with 6 Sb. Through its 3 O, Sb shares corners with 3 Ce. That count leaves out K.", "The relaxed crystal is itself among the listed phases, one built by analogy with a form of K₃SmSb₂O₆.", "The magnetic order is undecided, since the lowest states are too close to rank with confidence.", "Occupations of the f shells' natural orbitals, out of 1 for each spin, with U = 1 eV on Ce: Ce, majority 1.00, 0.03 × 3, 0.01 × 3 and minority 0.03 × 3, 0.01 × 3, 0.00.", "The band gap is direct, at K. Both edges of the gap belong to the majority spin."]}, "run_times": {"relaxation_and_ground_state": ["The learned potential PET-MAD, first guess at the structure, which DFT may not use (12 atoms): 14 s on 4 vCPUs (AMD EPYC).", "r²SCAN+U single point, 9 runs: from 15 s (12 atoms, 4×4×4 k-mesh, light settings) to 99 s (12 atoms, 6×6×6 k-mesh, spin-polarised) on 4 vCPUs (Intel Xeon), summing to 6.0 min.", "r²SCAN+U single point, 3 runs (24 atoms, spin-polarised): from 7 s (32 k-points, light settings) to 53 s (108 k-points) on 16 vCPUs, summing to 70 s.", "r²SCAN+U search for the lowest filling of the orbitals, 2 runs (12 atoms, 18 k-points, spin-polarised, light settings): 19 to 25 s each on 4 vCPUs (Intel Xeon).", "r²SCAN+U relaxation (12 atoms, 100 k-points, spin-polarised, 6 steps): 25 s on 16 vCPUs (AMD EPYC).", "r²SCAN+U single point with band energies, 2 runs (12 atoms, 6×6×6 k-mesh, spin-polarised): 8 s (bands at 9 k-points) and 11 s (bands at 75 k-points) on 16 vCPUs (AMD EPYC).", "r²SCAN+U single point with band energies (12 atoms, 4×4×4 k-mesh, bands at 15 k-points, spin-polarised): 66 s on 4 vCPUs (Intel Xeon).", "r²SCAN+U+SOC single point with band energies (12 atoms, 4×4×4 k-mesh, bands at 15 k-points): 30 s on 16 vCPUs (AMD EPYC).", "Together these used 71 vCPU-minutes."]}}